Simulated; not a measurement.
{"formula": "Sr4Nb2O9", "space_group": "P1", "property": "band gap", "method": {"name": "HSE06, without phonons or spin–orbit coupling, but for the values that name the coupling", "program": "dft", "known_error": "In our tests on 25 oxides of early transition metals to which it gave 2 to 4 eV, HSE06 missed the measured gap, mostly an edge of absorption, by 0.4 eV on average, and was usually too wide."}, "notes": ["Coordinates of k are in the reciprocal axes of the conventional cell."], "caution": "The crystal's structure or ground state is in some doubt; see the notes after the results.", "values": {"band_gap_eV": 3.32, "gap_type": "indirect", "valence_top_at": "zone-boundary point k = (0.5, 0.5, 0.5)", "conduction_bottom_at": "Γ", "least_direct_gap_eV": 3.44, "least_direct_gap_at": "Γ", "band_gap_with_spin_orbit_eV": 3.31}, "structure": {"cell": {"a": 5.833, "b": 5.82, "c": 14.698, "alpha": 89.24, "beta": 88.17, "gamma": 59.99}, "sites": [["Sr", "1a", 0, 0, 0], ["Sr", "1a", -0.0026, -0.0077, 0.7401], ["Sr", "1a", 0.3098, 0.3381, 0.3152], ["Sr", "1a", 0.3277, 0.327, 0.8259], ["Sr", "1a", 0.6143, 0.6957, 0.4152], ["Sr", "1a", 0.6274, 0.6641, 0.1566], ["Sr", "1a", 0.6444, 0.6934, 0.6544], ["Sr", "1a", 0.9227, 0.0426, 0.4934], ["Nb", "1a", 0.3142, 0.3306, 0.0753], ["Nb", "1a", 0.2934, 0.3478, 0.5795], ["Nb", "1a", 0.6746, 0.6579, 0.9129], ["Nb", "1a", 0.9595, 0.0029, 0.242], ["O", "1a", -0.0444, 0.4827, 0.0257], ["O", "1a", -0.0262, 0.6017, 0.5139], ["O", "1a", 0.1798, 0.6573, 0.1544], ["O", "1a", 0.1062, 0.561, 0.6908], ["O", "1a", 0.1881, 0.1486, 0.172], ["O", "1a", 0.183, 0.0841, 0.6084], ["O", "1a", 0.2042, 0.8321, 0.3335], ["O", "1a", 0.4235, 0.7991, 0.8219], ["O", "1a", 0.4478, 0.1344, 0.4617], ["O", "1a", 0.4353, 0.4959, -0.0177], ["O", "1a", 0.4486, -0.0107, 0.0032], ["O", "1a", 0.5107, 0.4988, 0.5396], ["O", "1a", 0.5915, 0.138, 0.6695], ["O", "1a", 0.6663, 0.1804, 0.1331], ["O", "1a", 0.8889, 0.3195, 0.8617], ["O", "1a", 0.739, 0.8681, 0.2793], ["O", "1a", 0.8759, 0.8077, 0.8755], ["O", "1a", 0.7629, 0.3327, 0.3022]], "relaxed_in": "r²SCAN", "starting_structure": "a calculated one from the Materials Project"}, "ground_state": {"method": "r²SCAN", "program": "dft", "energy_above_hull_meV_per_atom": 37, "band_gap_eV": 2.35, "magnetic_order": "none"}, "notes_on_the_results": {"notes": ["The gap with spin–orbit coupling is HSE06's, less the 0.01 eV that the coupling takes from the gap in r²SCAN on this structure.", "The remaining notes are on the crystal's structure and ground state.", "The crystal's relaxation moved far from the starting structure.", "Started from a learned potential's guess instead, DFT relaxes the crystal into another form, with space group P-1 and 14.47 Å³ per atom, which is 8 meV per atom lower.", "The crystal lies 37 meV per atom above another structure of this formula, one from the Materials Project in space group P6_3/m."]}, "run_times": {"this_property": ["HSE06 single point with band energies (30 atoms, 24 k-points, bands at 5 k-points): 51 s on 32 vCPUs (AMD EPYC).", "r²SCAN+SOC single point with band energies (30 atoms, 24 k-points, with a search for the band edges over many further k-points): 2.5 min on 16 vCPUs (AMD EPYC).", "Together these used 67 vCPU-minutes.", "Of these, the runs added for a study of the band edges with spin–orbit coupling (methods run: r²SCAN+SOC) used 40 vCPU-minutes.", "A calculation may also rest on runs that weren't added for it."]}}